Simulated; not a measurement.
{"formula": "NaCaVF6", "space_group": "P4_2nm", "property": "effective masses", "method": {"name": "HSE06 without spin–orbit coupling or phonons, as the bare bands' conductivity masses, averaged over each edge's carriers at 300 K", "program": "dft"}, "notes": ["The remaining notes are on the crystal's structure and ground state.", "In our tests on five chlorides and bromides, the gap in r²SCAN with a U was up to 1.5 eV too narrow. We have tested no fluoride, whose gap may be several eV too narrow.", "r²SCAN+U can choose the wrong magnetic order, or give one to a crystal that really has none."], "caution": "Some of these results are doubtful; see the notes after them.", "values": {"electron_mass_mₑ": "over 50", "electron_density_of_states_mass_mₑ": 23, "effective_density_of_conduction_states_at_300_K_per_cm3": 2.8e+21, "hole_mass_mₑ": 38, "hole_mass_in_the_lightest_direction_mₑ": 25, "hole_mass_in_the_heaviest_direction_mₑ": "over 50", "hole_density_of_states_mass_mₑ": 16, "effective_density_of_valence_states_at_300_K_per_cm3": 1.6e+21}, "structure": {"cell": {"a": 4.98, "c": 10.005}, "sites": [["Na", "2a", 0, 0, 0], ["Ca", "2a", 0, 0, 0.3325], ["V", "2a", 0, 0, 0.6666], ["F", "4c", 0.1838, 0.1838, 0.5194], ["F", "4c", 0.1857, 0.1857, 0.8125], ["F", "4c", 0.2253, 0.2253, 0.1691]], "relaxed_in": "r²SCAN+U (U = 1 eV on V)", "starting_structure": "a calculated one from the Alexandria database"}, "ground_state": {"method": "r²SCAN+U", "program": "dft", "energy_above_hull_meV_per_atom": 21, "magnetic_order": "ferromagnetic", "kind_of_order_is_decided_in_this_method": false}, "notes_on_the_results": {"notes": ["Electrons at 300 K, from the DFT code's levels in HSE06, without spin–orbit coupling, which isn't set up here for magnets. The sums are on a k-mesh of 1,440 points, which is filled where there are carriers. HSE06's levels were found at 213 distinct points, and give a gap of 3.71 eV. The electrons lie in one valley at Γ.", "Over all their valleys, the conductivity mass is 160 mₑ in the ab plane and 62 along c, with a harmonic mean of 110. The density-of-states mass is 23.0 mₑ, and so the complexity factor is 0.1, which is that mass over the conductivity mass's harmonic mean in all three directions, both unrounded, to the power 3/2. Somewhere among the calculated states within 0.1 eV of the edge, the band meets the next of its spin.", "A mass over 50 mₑ is only rough.", "The electrons' edge is of the majority spin. The density-of-states mass is that of one band with both spins which would hold as many carriers. The masses are averaged over any magnetic domains, with the moments held in their order, which a real crystal may have lost at 300 K.", "Holes at 300 K, from the DFT code's levels in HSE06, without spin–orbit coupling, which isn't set up here for magnets. The sums are on a k-mesh of 384 points, which is filled where there are carriers. HSE06's levels were found at 53 distinct points, and give a gap of 3.71 eV. The holes lie in one valley at Z.", "Over all their valleys, the conductivity mass is 25.3 mₑ in the ab plane and over 1000 along c, with a harmonic mean of 37.6. The density-of-states mass is 16.0 mₑ, and so the complexity factor is 0.3, which is that mass over the conductivity mass's harmonic mean in all three directions, both unrounded, to the power 3/2. Somewhere among the calculated states within 0.1 eV of the edge, the band meets the next of its spin.", "The holes' edge is of the majority spin. The density-of-states mass is that of one band with both spins which would hold as many carriers. The masses are averaged over any magnetic domains, with the moments held in their order, which a real crystal may have lost at 300 K.", "Real carriers in bands so narrow often hop as small polarons, which are left out.", "The remaining notes are on the crystal's structure and ground state.", "The magnetic order is undecided, since the lowest states are too close to rank with confidence."], "on_the_method": {"known_error": "We have no test on magnets or on bands so narrow, and in our tests on 15 crystals without moments and with gaps over 1 eV, HSE06's electron masses were typically 10% from the measured ones, while holes' are less sure."}}, "run_times": {"this_property": ["HSE06 single point with band energies, 21 runs (18 atoms, 36 k-points, spin-polarised): from 2.1 min (bands at 1 k-point) to 16 min (bands at 15 k-points) on 16 vCPUs, summing to 2.6 h."]}}